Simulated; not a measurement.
{"formula": "U2Ir2Sn", "space_group": "P4/mbm", "property": "a calculation that gave no result", "of": {"calculation": "a slab", "settings": {"faces": 3, "most_electrons": 2100, "hybrid_electrons": 1200, "states": true, "thickness": 12, "hybrid": false}, "face": "(1 1 0)", "cut": "1 of 2"}, "method": {"name": "a slab, for the crystal as relaxed in r²SCAN", "program": "dft"}, "notes": ["The remaining notes are on the crystal's structure and ground state.", "A partly filled 5f shell has several states in r²SCAN, and a calculation can end in one that is up to 0.1 eV per atom above the lowest, with another gap and another ranking of the magnetic orders. In our tests, r²SCAN's volumes for metals with moments on uranium ran from 4% too small to 7% too large.", "DFT can miss strong correlation in the 5f bands of uranium, so the real states at the Fermi level may be quite different.", "r²SCAN can give a metal moments that are too large, or that the real one lacks, and can choose the wrong order."], "caution": "The crystal's structure or ground state is in some doubt; see the notes after the results.", "structure": {"cell": {"a": 7.654, "c": 3.615}, "sites": [["U", "4g", 0.1697, 0.6697, 0], ["Ir", "4h", 0.3649, 0.8649, 0.5], ["Sn", "2b", 0, 0, 0.5]], "relaxed_in": "r²SCAN", "starting_structure": "a calculated one from the Materials Project"}, "ground_state": {"method": "r²SCAN", "program": "dft", "energy_above_hull_meV_per_atom": 21, "magnetic_order": "antiferromagnetic"}, "notes_on_the_results": {"notes": ["The slab of (1 1 0) gave no values. A run needed more time or memory than it was given.", "The remaining notes are on the crystal's structure and ground state.", "The ground state's moments on uranium are the spins alone, without the orbital moments that spin–orbit coupling brings. The real moments on uranium, and their order, may be quite different, and in many such metals they vanish.", "In its magnetic order, a distortion shifts atoms by up to 0.01 Å, which is averaged out in the structure that is given."]}, "run_times": {"this_calculation": ["The learned potential PET-OMat, first guess at the structure, which DFT may not use (20 atoms): 12 s on 4 vCPUs (AMD EPYC).", "The learned potential PET-OMat, screening and relaxations of candidate slabs, 3 runs (at most 96 atoms): from 76 s (1 face) to 2.8 min (7 faces) on 16 vCPUs, summing to 5.8 min.", "r²SCAN relaxation in a fixed cell, 4 runs (spin-polarised, cell with vacuum): from 5.5 min (40 atoms, 25 k-points, 5 steps) to 20 min (80 atoms, 9 k-points, 9 steps) on 16 vCPUs, summing to 46 min.", "r²SCAN single point, 7 runs (spin-polarised): from 6.0 min (20 atoms, 625 k-points) to 14 min (40 atoms, 288 k-points) on 16 vCPUs, summing to 74 min.", "r²SCAN relaxation in a fixed cell, with its SCF unconverged, 2 runs (40 atoms, 20 k-points, spin-polarised, cell with vacuum): 31 to 38 min each on 16 vCPUs (AMD EPYC).", "r²SCAN relaxation in a fixed cell, unfinished, 2 runs (40 atoms, 20 k-points, spin-polarised, cell with vacuum): 7.5 h each on 32 vCPUs.", "Together these used 532 vCPU-hours."]}}